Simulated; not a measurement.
{"formula": "K7O2BrCl2", "space_group": "I4/mmm", "property": "refractive index and optical absorption", "method": {"name": "r²SCAN+rVV10 by independent particles, moved to HSE06's gap, without excitons, local fields, phonons or spin–orbit coupling", "program": "dft", "known_error": "In our tests on 54 crystals with direct gaps over 1.2 eV, it missed the refractive index measured below the gap by 3% on average, while Abbe numbers were about a quarter too high, and absorption near the edge was often only half the measured."}, "notes": ["The onsets share the error of HSE06's gap. In our tests on 150 semiconductors to which it gave 1 to 4 eV, HSE06 missed the measured gap by 0.3 eV on average, and was up to about 1 eV too narrow in ionic ones.", "The remaining notes are on the crystal's structure and ground state.", "The gap in r²SCAN+rVV10 is typically 20 to 30% too narrow, by our tests."], "structure": {"cell": {"a": 5.094, "c": 25.925}, "sites": [["K", "2a", 0, 0, 0], ["K", "4e", 0, 0, 0.1965], ["K", "8g", 0, 0.5, 0.0986], ["O", "4e", 0, 0, 0.1004], ["Br", "2b", 0, 0, 0.5], ["Cl", "4e", 0, 0, 0.317]], "relaxed_in": "r²SCAN+rVV10", "starting_structure": "a calculated one from the Alexandria database"}, "values": {"refractive_index_at_long_wavelengths": 1.59, "electronic_permittivity": 2.53, "refractive_index_at_589_nm": 1.65, "refractive_index_at_589_nm_by_polarisation": {"across c": 1.65, "along c": 1.66}, "birefringence_at_long_wavelengths": 0.016, "birefringence_at_589_nm": 0.003, "abbe_number": null, "onset_of_direct_absorption_at_1_per_μm_eV": 2.31, "onset_above_band_gap_eV": 0.15, "onset_of_direct_absorption_at_10_per_μm_eV": 5.83, "direct_absorption_at_589_nm_per_μm": 0, "efficiency_of_an_ideal_solar_cell_0.5_μm_thick_by_direct_absorption_percent": 14.3}, "ground_state": {"method": "r²SCAN+rVV10", "program": "dft", "energy_above_hull_meV_per_atom": 21, "magnetic_order": "none"}, "notes_on_the_results": {"notes": ["Every transition is moved up by 0.93 eV, which makes the least direct gap 2.16 eV, as in HSE06. That is also its band gap.", "The transition across r²SCAN+rVV10's least direct gap, at Γ, is weak: its Kane energy 2|p|²/m is 0.25 eV, as a mean over polarisations (0.37 across c and 0.00 along c). That is summed over the 2 transitions within about 0.03 eV of the lowest. No transition at that point up to 3.0 eV higher has a mean Kane energy of 1 eV.", "Some polarisation reaches 1 per μm at 2.21 eV, and at 2.47 eV all of them do, a spread of 0.26 eV. By axis, it is first reached at 2.21 eV across c and 2.47 eV along c.", "Up to 9 eV, the mean ε₂, smoothed by 0.1 eV, has a peak of 2.6 at 8.7 eV.", "The mean index rises by 0.0208 from 656 to 486 nm, for an Abbe number of 31.5, which doesn't count, since the crystal absorbs at or near those wavelengths.", "Sunlight (AM1.5G) offers 11.4 mA/cm² above the band gap of 2.16 eV, of which a film 500 nm thick on a mirror, with no reflection at its front, absorbs 8.4. With only the radiative loss of a perfect absorber with that gap, a film's efficiency would be 14.3%."]}, "run_times": {"this_property": ["HSE06 single point with band energies (12 atoms, 64 k-points, bands at 1 k-point): 13 s on 16 vCPUs (AMD EPYC).", "r²SCAN+rVV10 single point with independent-particle optics (12 atoms, 64 k-points, 108 bands, k·p interpolation between the k-points): 35 s on 4 vCPUs (Intel Xeon).", "r²SCAN+rVV10 single point with independent-particle optics (12 atoms, 64 k-points, 1 k-point for the optics, 19 empty bands): 34 s on 4 vCPUs (Intel Xeon).", "Together these used 8.1 vCPU-minutes."]}}